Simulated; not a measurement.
{"formula": "CdCN2", "space_group": "R-3m", "property": "self-trapping of a carrier as a small polaron", "of": {"carrier": "hole"}, "method": {"name": "r²SCAN supercell at one k-point, searched from several distortions in PBEsol, with the carrier's self-interaction avoided by taking its energy from an orbital of the distorted, neutral cell and its forces from a run with a twentieth of it", "program": "VASP 6.6.1, with our DFT code for the permittivities", "known_error": "In 34 cases in oxides and halides, of which only three were free holes, it agreed with measurement on whether a carrier traps itself."}, "notes": ["The remaining notes are on the crystal's structure and ground state.", "The gap in r²SCAN is typically 20 to 30% too narrow, by our tests."], "caution": "Some of these results are doubtful; see the notes after them.", "structure": {"cell": {"a": 3.547, "c": 14.549}, "sites": [["Cd", "3a", 0, 0, 0], ["C", "3b", 0, 0, 0.5], ["N", "6c", 0, 0, 0.4156]], "relaxed_in": "r²SCAN", "starting_structure": "a measured one from the Crystallography Open Database"}, "values": {"trapping_energy_eV": 0.0}, "ground_state": {"method": "r²SCAN", "program": "our DFT code", "energy_above_hull_meV_per_atom": 0, "magnetic_order": "none"}, "notes_on_the_results": {"notes": ["The supercell has 64 atoms, and its images lie 9.5 Å apart. In that cell, at one mean-value k-point, away from Γ, VASP relaxed one starting distortion with PBEsol, in which it never bound the hole, and then that one with r²SCAN. In r²SCAN, at that k-point, the undistorted cell's highest filled orbital is 84% on N and 16% on Cd, counting only what lies within spheres about the atoms.", "No self-trapped hole was found. From the likeliest starting structure it spread too far to count as localised in both functionals, even when the forces that it exerts on the atoms were artificially increased. So the trapping energy is given as 0. A large polaron, wider than the cell, isn't ruled out.", "A starting distortion around a single atom was calculated for N, and for no other element. The valence-band top is mixed with Cd's 4d levels, which r²SCAN puts too high. That favours a free hole, so a hole that would trap itself may have been missed."]}, "run_times": {"this_property": ["Our DFT code, r²SCAN single point (4 atoms, 196 k-points): 4 s on 4 vCPUs (AMD EPYC).", "Our DFT code, r²SCAN DFPT Γ-point phonons, permittivity and Born charges with their ground state (4 atoms, 320 k-points, further k-points of its own for the field's response): 14 s on 4 vCPUs (AMD EPYC).", "pydefect, finite-size charge corrections: 4 s on 4 vCPUs (AMD EPYC)."]}}